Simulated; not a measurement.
{"fragment": "CCN", "formula": "C2N", "face": "IrAl(110)", "about": "Part of a survey of atoms and small clusters of C, B, Si and P, some with N or O, which a precursor or co-reactant might leave in the thermal atomic layer deposition of IrAl on itself. The slab was cut from the crystal at rev-vdW-DF2's lattice (a = 3.006 Å), and is 6.5 Å thick, with its lowest 50% of atoms held and Al and Ir outermost. In rev-vdW-DF2 it had the lowest surface energy, by only 1 to 3%, of 8 endings of 5 low-index faces that aren't polar, each in its smallest cell, at chemical potentials midway between those of the film's equilibria with its two neighbouring solids. In rev-vdW-DF2's tests of this slab with Cl, CO and an adatom, a finer k-mesh than the energies' moved an energy of adsorption by up to 0.04 eV (2.2%), a wider cell (where the site was the same) by 0.02 eV (1.0%), and more held layers by 0.08 eV (4.1%), where the percentages are of those energies' mean size.", "method": "Plane-wave PAW DFT. rev-vdW-DF2 made the structures and vibrations, from starts that learned potentials proposed, and r²SCAN+rVV10, optB88-vdW and RPBE are single points on those structures. optB88-vdW is close kin to rev-vdW-DF2, so their agreement shows little, and RPBE has no dispersion, so it binds large fragments too weakly. A star marks what is adsorbed. Each fragment is alone in its cell on a clean face, where a film that grows is crowded and rough. Energies are electronic, with no zero-point energy unless they say so. The slab is Al32Ir32, with its lowest 32 atoms held, in a cell of 1.02 nm² by 22.5 Å, with a dipole correction. Its k-mesh is 2×2 shifted for structures and 3×3 for energies, which are extrapolated from a Gaussian smearing of 0.2 eV. Each energy had a search for lower electronic states. rev-vdW-DF2's also tested for a magnet, and the other methods have spin only where it found one. Free molecules and solids were relaxed in rev-vdW-DF2 too, in cells and meshes of their own, and each method has one cutoff for them and the slab. Atoms count as bonded within 1.22 times the sum of their covalent radii plus 0.1 Å, and hollows of different stacking aren't told apart. Wavenumbers are with the slab held still, so by the reduced mass the stretch of a bond to one of its atoms is too low, by up to about half where that atom is much the lighter.", "search": "The learned potential PET-MAD relaxed 112 starts, which were made by docking it at random sites. It then tried 64 changes to the lowest. Another learned potential relaxed 144 more starts. DFT relaxed 5 of the proposed structures.", "known_errors": ["Against 9 binding energies of H, O and small molecules on Ru, Rh and Ir, derived from measurements, the mean absolute error was 0.33 eV (29% of the mean size) in rev-vdW-DF2, 0.49 (43%) in r²SCAN+rVV10, 0.33 (29%) in optB88-vdW and 0.29 (25%) in RPBE. In rev-vdW-DF2, all of them were too strong. RPBE's error is mostly that of NH₃ and two alkanes, which it binds too weakly or not at all. In rev-vdW-DF2, 7 differences between them of over 0.2 eV (0.61 on average) were 25% off, and 100% had the right sign. So rev-vdW-DF2 missed our pass mark (0.2 eV and 25%, with differences under 50% off and 85% right in sign). Trends between faces are barely tested. No measured case had a halogen, a precursor or a large ligand, or was on Mo or a compound.", "No measured case had B, Si, P, a bare cluster or a C–C scission, and the error in an energy of formation grows with each atom.", "A random 75 early fragments were searched again, about three times as hard and from another seed. In rev-vdW-DF2 that found a state over 0.1 eV lower (3% of a mean formation energy) in 6 of them, by at most 0.8 eV. The larger ones among them had had about 50 to 65 starts on PET-MAD, where later ones have 112."], "first_starts_that_became_something_else_on_PET-MAD": {"cyclo[CCN]*": 2}, "formation_energy_eV": {"reaction": "2 CH4(g) + NH3(g) → CCN* + 5.5 H2(g)", "rev-vdW-DF2": 4.57, "r²SCAN+rVV10": 5.15, "optB88-vdW": 4.45, "RPBE": 5.18, "range": "0.73 eV, 15% of their mean size (0.70 eV without RPBE)", "signs": "agree"}, "in_rev-vdW-DF2": {"bonded": "C to 1 Al and 2 Ir", "bonds_to_the_slab_Å": {"C1–Al(s)": [1.98], "C1–Ir(s)": [2.1, 2.1]}, "own_bonds_Å": {"C1–C2": 1.39, "C2–N3": 1.18}, "bader_charge_e": -1.02, "bader_charges_e": {"C1": -0.77, "C2": 0.81, "N3": -1.07}, "work_function_eV": {"clean": 5.22, "with_it": 6.14}, "d_band_centre_of_the_bonded_atoms_when_clean_eV": -1.69, "largest_move_of_a_slab_atom_Å": 0.23, "wavenumbers_cm-1": "62 72 290 309 352 516 534 1118 2119", "poses_and_their_eV_above_it_on_the_structures_mesh": [["C to 1 Al and 2 Ir", 0.0], ["C to 2 Al and 2 Ir", 0.15], ["C to 1 Al and 2 Ir; C to 2 Al; N to 1 Al and 1 Ir", 0.42]], "structure_Å": "C1 0.00 0.00 1.12; C2 0.27 -0.19 2.47; N3 0.50 -0.35 3.62; Al(s) -1.37 0.97 0.09; Ir(s) 1.47 0.74 -0.17; Ir(s) -0.21 -1.64 -0.17"}, "run_times": ["a search for a fragment's poses with the learned potential PET-MAD (67 atoms): 263 s on 16 vCPUs (AMD EPYC).", "relaxations with a learned potential, and not DFT (67 atoms): 17 s on one shared H100.", "rev-vdW-DF2 relaxation of a slab, 6 runs (64 to 67 atoms): 18 to 167 s each on 16 vCPUs (AMD EPYC, Intel Xeon).", "rev-vdW-DF2 single point on a slab, with a search for lower electronic states, 3 runs (64 to 67 atoms): 18 to 173 s each on 16 vCPUs (AMD EPYC).", "r²SCAN+rVV10 single point on a slab, with a search for lower electronic states, 2 runs (64 to 67 atoms): 67 to 124 s each on 16 vCPUs (AMD EPYC).", "optB88-vdW single point on a slab, with a search for lower electronic states, 2 runs (64 to 67 atoms): 24 to 70 s each on 16 vCPUs (AMD EPYC).", "RPBE single point on a slab, with a search for lower electronic states, 2 runs (64 to 67 atoms): 18 to 20 s each on 16 vCPUs (AMD EPYC).", "rev-vdW-DF2 force constants of an adsorbate by finite differences in the DFT code (67 atoms): 158 s on 16 vCPUs (AMD EPYC)."]}